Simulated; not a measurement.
{"material": "amorphous SiO₂/largely crystalline HfO₂ with an oxide layer of 75% Po and 25% Ta", "family": "dipole layers between amorphous silica and largely crystalline hafnia", "design": {"dopant": "Po", "codopant": "Ta", "share": 25}, "added_cations_1e14_per_cm2": {"Po": 5.44, "Ta": 1.81}, "method": "Learned potentials made this structure. NEP89 quenched the two films, and PET-MAD relaxed them, and then, with every mass set to 25 u, melted the middle of the stack at 5000 K, held it at 3200 K for 4.5 ps, cooled it to 1400 K in 9 ps and then to 100 K, and relaxed it. r²SCAN at 500 eV (PAW, Γ point, dipole correction) then relaxed it for up to 12 steps, towards 0.12 eV/Å. Atoms tagged 0 stayed where the potentials put them, and those tagged 2 moved as one body. The undoped stacks' and crystalline oxides' values were calculated beforehand in the DFT code, with the same PAW files. A threshold shift is the vacuum step of a blank, which is the same stack with a layer of HfO₂, less this stack's.", "check_against_measurements": "This method missed its check: for six elements, differences between mean shifts were 0.32 V off, where 0.25 was allowed and predicting no change gives 0.44. That supports a large change's direction, and not its size. The other quantities are unchecked. No measured shift was compared for Po.", "limits": "There is no silicon channel, gate metal or fixed charge, and the layer was put at the interface by hand. The potentials have no explicit long-range electrostatics. PET-MAD's energies favour large dipoles more than r²SCAN's do, so it probably exaggerates differences between layers. The slab's free faces can set its gap. The melt's height is fixed by an assumed volume for each oxide, which the added thickness mostly repeats.", "note": "This is one small glass. Its step scatters from glass to glass by 0.6 to 1.2 V, depending on the layer, so only the mean of many is a prediction. A state's shares are as the DFT code divides it among the atoms, and another division would give other shares.", "zero_of_the_shifts": "The blank only adds HfO₂ to HfO₂, which should shift nothing, yet its vacuum step lies 0.26 ± 0.05 V from that of the stack with no layer, for an unknown cause. So the zero of these shifts is unsure by about that much, and those from the blank were mostly more negative than the measured ones.", "threshold_shift_of_all_cells_V": {"mean": -0.857, "standard_error": 0.063, "cells": 126, "mean_from_the_stack_with_no_layer": -0.587}, "r2SCAN": {"vacuum_step_hafnia_less_silica_eV": -1.462, "slab_gap_eV": 3.205, "highest_filled_state_shares": {"O": 0.95, "Si": 0.0, "Hf": 0.05, "Po": 0.0, "Ta": 0.0}, "lowest_empty_state_shares": {"O": 0.45, "Si": 0.01, "Hf": 0.02, "Po": 0.52, "Ta": 0.0}, "threshold_shift_V": 0.486, "largest_force_left_eV_per_angstrom": 0.615, "dopants": {"Po": {"effective_coordination_number": 3.87, "oxygen_bond_angstrom": 2.104, "share_of_its_oxygens_on_Si": 0.32, "share_of_its_oxygens_on_Hf": 0.47}, "Ta": {"effective_coordination_number": 4.99, "oxygen_bond_angstrom": 1.923, "share_of_its_oxygens_on_Si": 0.0, "share_of_its_oxygens_on_Hf": 0.89}}, "Si_O_Si_bridges": 44, "oxygens_on_one_Si": 9, "O_O_bonds": 0}, "structure_from_the_learned_potentials": {"cell_angstrom": [10.5, 10.5, 30.0], "elements": "O O O O O O Si O Si Si Si O O O O O Si Si Si O O O O O O Si Si Si O O O Si O O O O Si O O O O Si O O O O Si Si O O Si Si O O Si O O O O O Si Si Si Si O O O Si O O O Si O O Hf O O Hf O Hf O O O Hf O Hf O O O O Hf O Hf Hf Hf Hf O O O O O O Hf O O O Hf O Hf O O O O Hf O O Hf Hf O O O Hf O O Hf O Hf O O O Hf Hf O O O Hf Hf O O O O Hf O O O Po Po O O O O Po O O O O Ta O O O Po Po Ta O Po O O O O", "tags": "1011100110110100010100100110001000010111100100001000111100111110010101012111221222212211122121112112112221111211222212122112211221112212211122211111111111111111111111111", "positions_angstrom": [[8.136, 2.705, 9.904], [5.072, 6.774, 6.57], [6.291, 4.355, 9.347], [7.926, 4.261, 11.766], [2.058, 8.397, 11.591], [7.881, 7.636, 6.233], [1.552, 8.604, 6.575], [7.736, 0.0, 9.888], [4.813, 5.08, 9.541], [4.148, 9.952, 6.408], [7.186, 9.927, 11.295], [5.128, 6.556, 10.151], [2.979, 3.093, 6.477], [0.163, 3.883, 13.681], [3.766, 5.393, 8.3], [9.77, 1.144, 8.665], [4.413, 2.364, 6.709], [3.874, 7.997, 15.143], [8.202, 1.289, 9.068], [3.918, 4.225, 10.586], [1.189, 4.68, 8.059], [5.832, 3.13, 6.401], [1.259, 1.849, 11.431], [2.469, 7.542, 7.44], [9.342, 5.638, 5.512], [0.794, 8.172, 10.598], [2.777, 1.358, 11.763], [9.357, 4.074, 5.958], [6.7, 7.83, 8.424], [0.802, 9.751, 7.439], [1.06, 6.77, 9.829], [0.252, 5.694, 8.92], [4.373, 0.968, 5.86], [9.897, 6.681, 7.92], [2.63, 5.498, 5.977], [7.745, 6.189, 10.154], [3.447, 0.871, 8.862], [7.447, 3.258, 14.149], [0.598, 9.627, 9.881], [5.46, 4.243, 12.709], [3.164, 1.407, 15.688], [7.42, 2.819, 6.681], [1.883, 1.278, 8.679], [2.937, 5.153, 12.861], [0.444, 3.66, 5.87], [4.423, 2.023, 8.297], [1.805, 4.212, 6.602], [0.62, 0.262, 8.678], [6.339, 0.551, 12.083], [3.784, 10.035, 8.0], [9.432, 7.019, 6.379], [6.34, 7.835, 6.847], [3.519, 2.556, 12.55], [9.666, 4.747, 9.768], [6.571, 7.252, 9.932], [2.641, 8.364, 14.116], [8.34, 2.939, 5.272], [7.462, 1.465, 7.614], [2.704, 0.168, 12.866], [3.597, 0.786, 10.477], [3.94, 4.095, 12.204], [7.895, 4.498, 10.03], [1.972, 9.243, 12.964], [3.541, 6.37, 7.025], [8.438, 3.956, 7.356], [8.34, 9.674, 12.49], [2.795, 9.296, 5.703], [6.985, 4.48, 13.104], [5.598, 9.187, 6.283], [6.588, 8.479, 10.994], [0.24, 7.899, 5.836], [9.587, 8.64, 12.89], [7.889, 3.0, 22.709], [3.864, 2.009, 18.497], [0.317, 1.343, 18.74], [7.211, 5.829, 13.883], [7.888, 10.001, 22.71], [4.05, 1.247, 23.207], [4.811, 4.42, 17.685], [1.385, 6.496, 24.302], [7.932, 1.249, 24.667], [10.417, 6.498, 22.908], [10.416, 2.997, 22.91], [7.845, 2.934, 20.371], [2.68, 4.746, 24.678], [1.385, 2.996, 24.302], [4.859, 7.115, 18.679], [6.216, 10.266, 20.59], [3.398, 6.481, 15.574], [7.932, 4.748, 24.665], [6.639, 2.995, 24.296], [1.603, 8.124, 19.99], [9.302, 4.747, 23.194], [5.729, 2.578, 18.036], [0.288, 4.54, 19.631], [2.46, 9.907, 20.594], [0.239, 1.246, 24.722], [9.01, 4.676, 21.027], [3.657, 1.136, 21.129], [5.493, 1.245, 24.728], [1.603, 2.992, 19.523], [6.538, 7.579, 20.748], [1.385, 9.995, 24.302], [0.238, 4.747, 24.724], [2.639, 6.5, 22.721], [3.888, 9.786, 19.1], [8.216, 6.567, 20.589], [0.864, 0.477, 20.41], [3.585, 0.264, 17.27], [10.415, 9.996, 22.911], [7.127, 5.379, 19.328], [1.653, 0.262, 17.787], [5.163, 9.996, 22.915], [6.639, 6.495, 24.296], [2.68, 1.249, 24.679], [5.492, 8.245, 24.727], [2.662, 6.419, 20.617], [9.302, 1.246, 23.195], [8.81, 1.306, 21.065], [2.637, 3.001, 22.719], [7.89, 6.5, 22.709], [3.522, 2.895, 20.293], [7.151, 3.888, 17.083], [2.68, 8.248, 24.676], [4.052, 8.246, 23.205], [7.372, 1.583, 18.765], [7.184, 7.591, 14.862], [5.492, 4.746, 24.727], [7.931, 8.248, 24.664], [9.726, 6.35, 19.002], [8.172, 10.041, 20.37], [7.566, 0.052, 17.285], [0.238, 8.245, 24.724], [5.163, 2.996, 22.915], [0.407, 6.083, 16.358], [6.639, 9.995, 24.297], [9.303, 8.246, 23.194], [2.346, 3.97, 15.405], [9.283, 10.426, 18.544], [3.916, 8.211, 21.105], [5.164, 6.495, 22.913], [4.05, 4.746, 23.206], [2.637, 10.002, 22.72], [9.469, 3.058, 19.062], [1.81, 5.807, 18.735], [1.768, 5.705, 14.542], [1.46, 2.18, 15.044], [7.583, 9.599, 15.477], [5.305, 8.029, 14.411], [1.168, 5.23, 21.166], [0.404, 9.492, 13.344], [0.694, 7.338, 17.944], [5.799, 3.035, 20.04], [0.261, 2.496, 16.723], [3.877, 4.814, 20.985], [6.997, 9.076, 18.537], [5.433, 8.758, 19.784], [3.796, 8.99, 16.389], [5.671, 0.806, 16.975], [8.374, 1.596, 15.952], [10.09, 3.058, 11.892], [8.792, 3.588, 15.97], [5.966, 5.815, 17.937], [9.297, 1.525, 13.043], [7.504, 0.975, 13.889], [9.962, 7.903, 11.5], [9.055, 7.724, 14.055], [9.12, 8.35, 20.994], [6.931, 6.71, 16.583]]}, "structure_after_r2SCAN": {"cell_angstrom": [10.5, 10.5, 30.0], "elements": "O O O O O O Si O Si Si Si O O O O O Si Si Si O O O O O O Si Si Si O O O Si O O O O Si O O O O Si O O O O Si Si O O Si Si O O Si O O O O O Si Si Si Si O O O Si O O O Si O O Hf O O Hf O Hf O O O Hf O Hf O O O O Hf O Hf Hf Hf Hf O O O O O O Hf O O O Hf O Hf O O O O Hf O O Hf Hf O O O Hf O O Hf O Hf O O O Hf Hf O O O Hf Hf O O O O Hf O O O Po Po O O O O Po O O O O Ta O O O Po Po Ta O Po O O O O", "tags": "1011100110110100010100100110001000010111100100001000111100111110010101012111221222212211122121112112112221111211222212122112211221112212211122211111111111111111111111111", "positions_angstrom": [[8.156, 2.721, 9.877], [5.072, 6.774, 6.57], [6.357, 4.392, 9.266], [7.989, 4.293, 11.72], [2.236, 8.461, 11.493], [7.881, 7.636, 6.233], [1.552, 8.604, 6.575], [7.748, 0.067, 10.0], [4.867, 5.073, 9.493], [4.148, 9.952, 6.408], [7.259, 9.858, 11.377], [5.143, 6.532, 10.149], [2.979, 3.093, 6.477], [0.184, 3.617, 13.809], [3.766, 5.393, 8.3], [9.77, 1.144, 8.665], [4.413, 2.364, 6.709], [4.107, 8.208, 15.044], [8.202, 1.289, 9.068], [4.048, 4.166, 10.554], [1.189, 4.68, 8.059], [5.832, 3.13, 6.401], [1.206, 1.753, 11.477], [2.469, 7.542, 7.44], [9.342, 5.638, 5.512], [0.93, 8.148, 10.56], [2.765, 1.384, 11.754], [9.357, 4.074, 5.958], [6.7, 7.83, 8.424], [0.802, 9.751, 7.439], [1.155, 6.763, 9.753], [0.252, 5.694, 8.92], [4.373, 0.968, 5.86], [9.897, 6.681, 7.92], [2.63, 5.498, 5.977], [7.767, 6.216, 10.153], [3.447, 0.871, 8.862], [7.692, 3.648, 14.178], [0.6, 9.604, 9.877], [5.589, 4.089, 12.729], [4.022, 1.648, 15.413], [7.42, 2.819, 6.681], [1.883, 1.278, 8.679], [3.204, 5.254, 12.816], [0.444, 3.66, 5.87], [4.423, 2.023, 8.297], [1.805, 4.212, 6.602], [0.62, 0.262, 8.678], [6.389, 0.348, 12.31], [3.784, 10.035, 8.0], [9.432, 7.019, 6.379], [6.34, 7.835, 6.847], [3.454, 2.628, 12.519], [9.687, 4.758, 9.761], [6.573, 7.257, 9.93], [2.803, 8.388, 14.047], [8.34, 2.939, 5.272], [7.462, 1.465, 7.614], [2.819, 0.207, 12.874], [3.594, 0.811, 10.476], [4.077, 4.089, 12.169], [7.946, 4.518, 10.007], [2.112, 9.266, 12.892], [3.541, 6.37, 7.025], [8.438, 3.956, 7.356], [8.431, 9.365, 12.406], [2.795, 9.296, 5.703], [7.062, 4.64, 13.03], [5.598, 9.187, 6.283], [6.525, 8.507, 10.95], [0.24, 7.899, 5.836], [9.767, 8.557, 12.872], [8.579, 3.085, 22.583], [4.455, 2.128, 18.402], [0.782, 1.555, 18.545], [7.098, 6.157, 13.474], [8.578, 10.086, 22.584], [4.74, 1.331, 23.08], [5.297, 4.575, 17.757], [2.075, 6.58, 24.175], [8.622, 1.333, 24.54], [11.107, 6.582, 22.781], [11.106, 3.082, 22.783], [8.484, 2.985, 20.328], [3.37, 4.831, 24.551], [2.075, 3.08, 24.176], [5.412, 7.243, 18.615], [6.783, 10.502, 20.334], [3.855, 6.622, 15.45], [8.622, 4.833, 24.538], [7.329, 3.08, 24.17], [2.278, 8.204, 19.969], [9.992, 4.831, 23.068], [6.331, 2.765, 17.97], [0.915, 4.683, 19.502], [3.134, 10.001, 20.522], [0.929, 1.331, 24.596], [9.636, 4.779, 20.897], [4.291, 1.248, 21.004], [6.183, 1.33, 24.601], [2.18, 3.095, 19.361], [7.387, 8.03, 20.552], [2.075, 10.08, 24.176], [0.928, 4.832, 24.597], [3.329, 6.584, 22.594], [4.41, 9.933, 18.904], [8.877, 6.695, 20.478], [1.623, 0.516, 19.964], [4.194, 0.53, 17.084], [11.105, 10.08, 22.784], [7.694, 5.706, 19.192], [2.123, 0.917, 17.124], [5.853, 10.081, 22.788], [7.329, 6.58, 24.169], [3.37, 1.334, 24.552], [6.182, 8.33, 24.601], [3.368, 6.503, 20.488], [9.992, 1.331, 23.068], [9.457, 1.315, 20.916], [3.327, 3.085, 22.593], [8.58, 6.585, 22.583], [4.065, 3.01, 20.202], [7.662, 4.111, 17.028], [3.37, 8.333, 24.55], [4.742, 8.33, 23.078], [8.016, 1.748, 18.539], [7.372, 7.783, 14.587], [6.182, 4.83, 24.601], [8.621, 8.332, 24.538], [10.349, 6.501, 18.921], [8.731, 10.03, 20.32], [8.164, 0.258, 17.151], [0.928, 8.33, 24.598], [5.853, 3.081, 22.788], [0.973, 6.402, 16.316], [7.329, 10.08, 24.17], [9.993, 8.331, 23.068], [2.755, 4.044, 15.449], [9.851, 10.5, 18.389], [4.651, 8.334, 20.962], [5.854, 6.58, 22.786], [4.74, 4.83, 23.08], [3.327, 10.087, 22.594], [10.079, 3.167, 19.036], [2.447, 5.967, 18.603], [2.194, 5.791, 14.596], [2.067, 2.149, 15.23], [7.858, 9.927, 15.15], [5.505, 8.455, 14.317], [1.861, 5.294, 21.018], [0.542, 9.504, 13.261], [1.348, 7.527, 17.941], [6.482, 3.154, 19.947], [0.556, 2.809, 16.658], [4.553, 4.892, 20.872], [7.444, 9.22, 18.205], [6.014, 8.955, 19.573], [3.924, 9.169, 16.315], [6.227, 0.991, 16.826], [8.77, 1.782, 15.704], [10.032, 2.92, 11.985], [9.253, 3.761, 15.716], [6.502, 5.946, 17.789], [8.963, 1.415, 12.867], [7.292, 1.169, 14.018], [10.225, 7.73, 11.568], [9.348, 7.676, 14.131], [9.874, 8.433, 20.881], [7.217, 6.862, 16.281]]}, "run_times": ["melt and quench of 2 cells with the learned potential PET-MAD, 64 runs (169 atoms): 2,143 to 4,948 s each on 4 vCPUs (AMD EPYC, Intel Xeon).", "r²SCAN relaxation, 128 runs (169 atoms): 543 to 2,041 s each on 16 vCPUs (AMD EPYC, Intel Xeon).", "HSE06 single point, 4 runs (169 atoms): 779 to 1,603 s each on 16 vCPUs (AMD EPYC)."]}